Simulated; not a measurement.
{"formula": "RbLaSiSe4", "space_group": "P2_1/m", "property": "effective masses", "method": {"name": "r²SCAN+rVV10 without spin–orbit coupling or phonons, as the bare bands' conductivity masses, averaged over each edge's carriers at 300 K", "program": "The DFT code and BoltzTraP2 26.3.1", "known_error": "In our tests against HSE06 with spin–orbit coupling, r²SCAN's mean masses were 8% off for the electrons of 12 semiconductors and 13% off for the holes of nine, which were mostly too light."}, "notes": ["A carrier's mass is the harmonic mean over directions.", "The distance to the next band is the least at one k-point, among the states within 0.1 eV of the edge.", "Coordinates of k are in the reciprocal axes of the conventional cell.", "The remaining notes are on the crystal's structure and ground state.", "The gap in r²SCAN+rVV10 is typically 20 to 30% too narrow, by our tests."], "values": {"electron_mass_mₑ": 1.1, "electron_masses_by_direction_mₑ": {"along b": 0.63, "at 4° from a": 1.1, "at 4° from the normal to the ab plane": 7.5}, "electron_density_of_states_mass_mₑ": 2.0, "effective_density_of_conduction_states_at_300_K_per_cm3": 7e+19, "conduction_bottom_at": "near k = (0.46, 0, −0.14)", "distance_to_the_next_conduction_band_eV": 0.31, "hole_mass_mₑ": 0.66, "hole_masses_by_direction_mₑ": {"along b": 0.24, "at 4° from a": 3.6, "at 4° from the normal to the ab plane": 13}, "hole_density_of_states_mass_mₑ": 1.7, "effective_density_of_valence_states_at_300_K_per_cm3": 5.4e+19, "valence_top_at": "Γ", "distance_to_the_next_valence_band_eV": 0.16}, "structure": {"cell": {"a": 6.785, "b": 6.943, "c": 9.296, "beta": 108.66}, "sites": [["Rb", "2e", 0.2305, 0.25, 0.4338], ["La", "2e", 0.2667, 0.25, 0.9487], ["Si", "2e", 0.7057, 0.25, 0.8152], ["Se", "2e", 0.8975, 0.25, 0.0659], ["Se", "2e", 0.8996, 0.25, 0.6597], ["Se", "4f", 0.4871, 0.5062, 0.7746]], "relaxed_in": "r²SCAN+rVV10", "starting_structure": "a calculated one from the Alexandria database"}, "ground_state": {"method": "r²SCAN+rVV10", "program": "dft", "energy_above_hull_meV_per_atom": 0, "magnetic_order": "none"}, "run_times": {"this_property": ["r²SCAN+rVV10 single point with band energies, 6 runs (14 atoms, 24 k-points): from 11 s (bands at 48 k-points) to 41 s (bands at 320 k-points) on 16 vCPUs (Intel Xeon), summing to 2.7 min.", "r²SCAN+rVV10 single point with band energies (14 atoms, 24 k-points, bands at 1 k-point): 6 s on 4 vCPUs (AMD EPYC).", "BoltzTraP2, band interpolation and Boltzmann transport (14 atoms, 7 bands, 553 irreducible k-points): 30 s on 4 vCPUs (Intel Xeon).", "Together these used 45 vCPU-minutes."]}}